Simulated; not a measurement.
{"formula": "SrCa2GeN", "space_group": "P4/mmm", "property": "Bader charges", "method": {"name": "r²SCAN, with Bader's analysis of the density", "program": "our DFT code", "known_error": "In our tests on over 100 crystals, our DFT code's and VASP's mean charges of an element differed by 0.01 e in the median, and by about 0.3 e at most, in perchlorates, where our DFT code's match a calculation with all the electrons."}, "notes": ["A Bader charge is not an oxidation state: in a salt it's usually smaller, and in an alloy it also counts how the atoms share the space.", "Our own script averages the atoms' charges, and gives any maximum of the density on a bond between two like atoms of a non-metal or metalloid to those atoms.", "Electrons between the atoms, as in an electride, count as an atom's unless the density has a maximum there."], "caution": "The crystal's structure or ground state is in some doubt; see the notes after the results.", "values": {"mean_charges_e": {"Sr": 1.33, "Ca": 1.37, "Ge": -2.07, "N": -2.01}, "mean_basin_volumes_Å3": {"Sr": 19.5, "Ca": 15.1, "Ge": 49.5, "N": 20.0}}, "structure": {"cell": {"a": 4.799, "c": 5.174}, "sites": [["Sr", "1a", 0, 0, 0], ["Ca", "2e", 0, 0.5, 0.5], ["Ge", "1c", 0.5, 0.5, 0], ["N", "1b", 0, 0, 0.5]], "relaxed_in": "r²SCAN", "starting_structure": "a calculated one from the Alexandria database"}, "ground_state": {"method": "r²SCAN", "program": "our DFT code", "energy_above_hull_meV_per_atom": 56, "magnetic_order": "antiferromagnetic", "kind_of_order_is_decided_in_this_method": false}, "notes_on_the_results": {"notes": ["The remaining notes are on the crystal's structure and ground state.", "The magnetic order is undecided, since the lowest states are too close to rank with confidence. DFT often gives a metal weak moments that the real one lacks, so this one's may not be real."]}, "run_times": {"this_property": ["Our DFT code, r²SCAN single point with Bader charges (10 atoms, 384 k-points, spin-polarised): 18 s on 16 vCPUs (AMD EPYC)."]}}